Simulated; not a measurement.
{"formula": "Ti4AuInN2", "space_group": "P-6m2", "property": "Mössbauer parameters", "of": {"nucleus": "197Au"}, "method": {"name": "r²SCAN", "program": "dft", "known_error": "Those of linear gold(I) were 11 to 38% too small, and those of square-planar gold(III) up to 1.9 mm/s off, most of all where the measured one is near zero."}, "notes": ["Spin–orbit coupling is left out, which can move the gradients at and beside Au and In. In our tests it moved some heavy elements' by next to nothing, and Bi's in Bi₂Se₃ by over half.", "The line was fitted to shifts from −1.47 to +2.45 mm/s, so one outside that range may be further off."], "structure": {"cell": {"a": 3.057, "c": 13.673}, "sites": [["Ti", "2g", 0, 0, 0.3251], ["Ti", "2h", "1/3", "2/3", 0.1627], ["Au", "1a", 0, 0, 0], ["In", "1d", "1/3", "2/3", 0.5], ["N", "2i", "2/3", "1/3", 0.244]], "relaxed_in": "r²SCAN", "starting_structure": "a calculated one from the Open Quantum Materials Database"}, "values": {"sites": {"Au": {"isomer_shift_mm_per_s": null, "quadrupole_splitting_mm_per_s": -4.04, "Vzz_1e21_V_per_m2": -38.1, "asymmetry": 0, "Vzz_axis": "along c"}}}, "ground_state": {"method": "r²SCAN", "program": "dft", "energy_above_hull_meV_per_atom": 18, "magnetic_order": "none"}, "notes_on_the_results": {"notes": ["The parameters are for atoms at rest. Velocities are for the γ ray of 77.3 keV. The splitting has the sign of eQVzz, for the ground level's tabulated quadrupole moment Q of +547 mb (Stone, IAEA, INDC(NDS)-0833, 2021).", "At Au the isomer shift comes out as +3.92 mm/s.", "By Löwdin's projections in the DFT code, Au's d orbitals hold 9.59 electrons, and dxy + dx²−y² − (dxz + dyz)/2 − dz² is +0.08, with z along the axis of Vzz. These counts move charge from anions to cations, so they compare only between sites with like neighbours, and to about 0.03 electron. A positive imbalance makes Vzz more positive, but uneven p orbitals, which aren't counted, often outweigh it.", "The isomer shift is against a source in Pt, from the density at the nucleus by a straight line that is fitted to the measured shifts of 12 sites. It misses those by nearly a fifth of their range, so the shift isn't given as a value."]}, "run_times": {"this_property": ["r²SCAN single point with electric field gradients (8 atoms, 4,374 k-points): 88 s on 4 vCPUs (Intel Xeon).", "r²SCAN single point with electric field gradients on a coarser k-mesh as a check (8 atoms, 2,205 k-points): 26 s on 4 vCPUs (Intel Xeon).", "r²SCAN single point (8 atoms, 1,024 k-points): 29 s on 4 vCPUs (AMD EPYC).", "Together these used 9.5 vCPU-minutes."]}}